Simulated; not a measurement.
{"formula": "C6H5AgN2S", "space_group": "P2_12_12_1", "property": "effective masses", "method": {"name": "r²SCAN+rVV10 without spin–orbit coupling or phonons, as the bare bands' conductivity masses, averaged over each edge's carriers at 300 K", "program": "The DFT code and BoltzTraP2 26.3.1"}, "notes": ["The layers lie in the ab plane.", "A carrier's mass is the harmonic mean over directions.", "The distance to the next band is the least at one k-point, among the states within 0.1 eV of the edge.", "Values are capped at 50 mₑ. A heavier mass is only rough, and the interpolation's noise can make it far too light.", "Coordinates of k are in the reciprocal axes of the conventional cell.", "The remaining notes are on the crystal's structure and ground state.", "r²SCAN+rVV10 puts Cu's and Ag's filled d levels too high, so such a compound's gap is typically 0.6 to 1.1 eV too narrow, and can close."], "caution": "Some of these results are doubtful; see the notes after them.", "values": {"electron_mass_mₑ": 9.5, "electron_masses_by_direction_mₑ": {"along c": 6.1, "along a": 7.0, "along b": "over 50"}, "electron_mass_within_layers_mₑ": 13, "electron_density_of_states_mass_mₑ": 9.7, "effective_density_of_conduction_states_at_300_K_per_cm3": 7.6e+20, "conduction_bottom_at": "zone-boundary point k = (0.5, 0, 0)", "distance_to_the_next_conduction_band_eV": 0.0, "hole_mass_mₑ": 1.6, "hole_masses_by_direction_mₑ": {"along a": 0.89, "along b": 1.4, "along c": "over 50"}, "hole_mass_within_layers_mₑ": 1.1, "hole_density_of_states_mass_mₑ": 2.6, "effective_density_of_valence_states_at_300_K_per_cm3": 1.1e+20, "valence_top_at": "Γ", "distance_to_the_next_valence_band_eV": 0.0}, "structure": {"cell": {"a": 3.853, "b": 10.868, "c": 17.495}, "sites": [["Ag", "4a", 0.1868, 0.22, 0.2719], ["C", "4a", 0.1061, 0.9101, 0.4469], ["C", "4a", 0.1018, 0.9796, 0.3803], ["C", "4a", 0.1126, 0.9215, 0.0091], ["C", "4a", 0.1274, 0.8584, 0.9403], ["C", "4a", 0.212, 0.4825, 0.8127], ["C", "4a", 0.2511, 0.9603, 0.5124], ["N", "4a", 0.2148, 0.5901, 0.8094], ["N", "4a", 0.2315, 0.0939, 0.3769], ["H", "4a", -0.0041, 0.8183, 0.4467], ["H", "4a", -0.0106, 0.9438, 0.3279], ["H", "4a", -0.0038, 0.8796, 0.0591], ["H", "4a", 0.0231, 0.766, 0.9349], ["H", "4a", 0.2575, 0.9087, 0.5654], ["S", "4a", 0.2066, 0.3316, 0.8208]], "relaxed_in": "r²SCAN+rVV10", "starting_structure": "a measured one from the Crystallography Open Database"}, "ground_state": {"method": "r²SCAN+rVV10", "program": "dft", "energy_above_hull_meV_per_atom": 253, "magnetic_order": "none"}, "notes_on_the_results": {"notes": ["Electrons, whose edge lies at the zone-boundary point k = (0.5, 0, 0): 6.07 mₑ along c, 6.98 along a and 150 along b, with a harmonic mean of 9.54. Within the layers the mass runs from 6.98 mₑ along a to 150 along b, with a harmonic mean of 13.4, or 12.3 with the heavier counted as 50. Their density-of-states mass, with all bands and valleys, is 9.73 mₑ. Two bands meet at the edge, to within 5 meV.", "Holes, whose edge lies at Γ: 0.89 mₑ along a, 1.35 along b and 180 along c, with a harmonic mean of 1.60. Within the layers the mass runs from 0.89 mₑ along a to 1.35 along b, with a harmonic mean of 1.07. Their density-of-states mass, with all bands and valleys, is 2.62 mₑ. At the edge's own wavevector, the next band lies 0.01 eV lower. Among the states within 0.1 eV of the edge, that vertical distance falls to zero.", "The remaining notes are on the crystal's structure and ground state.", "Its volume ends 7% smaller than in the measured structure from which it began. The calculation leaves out thermal and zero-point expansion."], "on_the_method": {"known_error": "We have no test on bands as narrow as its electrons', whose masses depend strongly on the functional, and whose real carriers often hop as small polarons, while in our tests the holes' masses of nine semiconductors were 13% off HSE06's."}}, "run_times": {"this_property": ["r²SCAN+rVV10 single point with band energies, 7 runs (60 atoms, 16 k-points): from 13 s (bands at 2 k-points) to 3.0 min (bands at 320 k-points) on 16 vCPUs (AMD EPYC), summing to 10 min.", "BoltzTraP2, band interpolation and Boltzmann transport (60 atoms, 9 bands, 290 irreducible k-points): 8 s on 4 vCPUs (AMD EPYC).", "Together these used 2.7 vCPU-hours."]}}